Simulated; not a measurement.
{"formula": "Tl5Mg3Br12", "space_group": "P-62m", "property": "relaxed structure and formation energy", "method": {"name": "r²SCAN+rVV10", "program": "our DFT code"}, "notes": ["The values with spin–orbit coupling rest on a further run, with no atom moved. All the others leave it out. In our tests on six compounds, our DFT code and VASP differed by 0.01 eV per atom on average in the coupling's effect on the formation energy.", "The hull is built from a list of measured and predicted phases of these elements, in the same method. Most of those were relaxed by a learned potential and then loosely by DFT, which in a few left the potential's cell as it was.", "Without spin–orbit coupling, which lowers free atoms of Tl, Pb, Bi and Po, the cohesive energy is too high.", "The states at the Fermi level are averaged over about 0.1 eV.", "A label such as Tl1 counts that element's sites, in the structure's order.", "The formation energy is relative to hcp Tl, hcp Mg and solid Br₂.", "Our list of phases has no other structure of this formula, so none was compared."], "caution": "Some of these results are doubtful; see the notes after them.", "structure": {"cell": {"a": 13.136, "c": 3.989}, "sites": [["Tl", "2c", "1/3", "2/3", 0], ["Tl", "3f", 0.2815, 0, 0], ["Mg", "3g", 0.669, 0, 0.5], ["Br", "3f", 0.534, 0, 0], ["Br", "3f", 0.8113, 0, 0], ["Br", "6k", 0.2093, 0.4462, 0.5]], "relaxed_in": "r²SCAN+rVV10", "before_relaxation": {"source": "a guess, made by putting other elements into a known structure and scaling its cell", "space_group": "P-62m", "cell": {"a": 13.095, "c": 4.281}, "sites": [["Tl", "2c", "1/3", "2/3", 0], ["Tl", "3f", 0.2883, 0, 0], ["Mg", "3g", 0.6747, 0, 0.5], ["Br", "3f", 0.5341, 0, 0], ["Br", "3f", 0.8207, 0, 0], ["Br", "6k", 0.1973, 0.4473, 0.5]]}}, "values": {"formation_energy_eV_per_atom": -1.234, "energy_above_hull_meV_per_atom": 41, "cohesive_energy_eV_per_atom": 2.98, "band_gap_eV": 0.0, "states_at_fermi_level_per_eV_per_atom": 0.31, "unenhanced_sommerfeld_coefficient_mJ_per_K2_per_mol_of_atoms": 0.73, "density_g_per_cm3": 5.72, "volume_Å3_per_atom": 29.81, "magnetic_order": "none", "formation_energy_with_spin_orbit_eV_per_atom": -1.191, "band_gap_with_spin_orbit_eV": 0.0, "states_at_fermi_level_with_spin_orbit_per_eV_per_atom": 0.33, "dimensions_of_bonding": 3, "is_polar": false, "nearest_neighbours_Å": {"Mg–Br": 2.67, "Tl–Br": 3.2}, "neighbours": {"Tl1": "9 Br (6 at 3.21 and 3 at 3.82 Å)", "Tl2": "7 Br (4 at 3.20, 2 at 3.26 and 1 at 3.32 Å)", "Mg": "6 Br (2 at 2.67, 2 at 2.70 and 2 at 2.73 Å) [MgBr₆ octahedron, angles 85 to 97°]", "Br1": "2 Mg at 2.67 Å (97° apart) and 3 Tl (1 at 3.32 and 2 at 3.82 Å)", "Br2": "2 Mg at 2.73 Å (94° apart) and 2 Tl at 3.26 Å", "Br3": "1 Mg at 2.70 Å and 4 Tl (2 at 3.20 and 2 at 3.21 Å)"}, "shortest_distances_of_other_pairs_Å": {"Tl–Tl": 3.99, "Mg–Mg": 3.99}, "lowest_mixture_of_other_formulas": [{"formula": "TlMgBr3", "space_group": "Pnma", "share_of_atoms": 0.75, "formation_energy_eV_per_atom": -1.424, "structure_is_by_analogy": true}, {"formula": "Tl2Br3", "space_group": "C2/c", "share_of_atoms": 0.25, "formation_energy_eV_per_atom": -0.826, "structure_is_from": "the Materials Project"}], "energy_above_that_mixture_meV_per_atom": 41}, "notes_on_the_results": {"notes": ["DFT reaches this structure both by itself and after a learned potential has taken the relaxation's first steps. No distortion of lower symmetry was looked for, except any that an order of spins or orbitals brings, so the crystal may be unstable against one.", "Through its 9 Br, Tl1 shares faces with 5 Tl, edges with 6 Mg, and corners with 9 Tl. Through its 7 Br, Tl2 shares faces with 2 Tl, edges with 2 Tl and 4 Mg, and corners with 6 Tl and 2 Mg. Through its 6 Br, Mg shares edges with 8 Tl and 2 Mg, and corners with 2 Tl.", "No moments survive from a start with parallel spins.", "In our runs, under 1% of the halogen-rich crystals that began from a measured structure were metals without moments. So the real crystal may distort, split its valences or take moments, and have a gap, though HSE06 seldom opened one in such a metal's own structure."], "on_the_method": {"known_error": "On compounds with a large volume per atom in our tests, it missed measured formation enthalpies by 0.06 eV per atom and volumes by 1.7% on average. Its competing phases and elements may have used any of our builds. Put on one zero, their energies agreed within 0.13 meV per atom in nine of ten, but about one magnetic run in fifty ended in another state."}}, "run_times": {"relaxation_and_ground_state": ["The learned potential PET-MAD, first guess at the structure, which DFT may not use (20 atoms): 14 s on 4 vCPUs (Intel Xeon).", "Our DFT code, r²SCAN+rVV10 single point, 3 runs (20 atoms): from 54 s (72 k-points, light settings) to 67 s (24 k-points, spin-polarised) on 4 vCPUs (Intel Xeon), summing to 3.0 min.", "Our DFT code, r²SCAN+rVV10 single point (20 atoms, 72 k-points, spin-polarised, light settings): 10 s on 16 vCPUs (AMD EPYC).", "Our DFT code, r²SCAN+rVV10 relaxation, 4 runs (20 atoms): from 10 s (28 k-points, 6 steps) to 32 s (208 k-points, 2 steps) on 16 vCPUs, summing to 77 s.", "Our DFT code, r²SCAN+rVV10 single point with band energies (20 atoms, 90 k-points, bands at 69 k-points): 44 s on 16 vCPUs (Intel Xeon).", "Our DFT code, r²SCAN+rVV10 single point with density of states (20 atoms, 72 k-points, 576-point k-mesh for the density of states): 32 s on 16 vCPUs (Intel Xeon).", "Our DFT code, r²SCAN+rVV10+SOC single point with density of states (20 atoms, 72 k-points, 576-point k-mesh for the density of states): 51 s on 16 vCPUs (AMD EPYC).", "Together these used 70 vCPU-minutes."]}}